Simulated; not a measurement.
{"formula": "Y3PdIn3Si2", "space_group": "P-62m", "property": "optical response and colour of a metal", "method": {"name": "r²SCAN", "program": "dft", "known_error": "In our tests on 21 metals, its reflectance near 633 nm missed the measured one by 4 percentage points in the median, but by 19 to 28 in copper, TiN and AuAl₂, and in an earlier test by 38 in VN."}, "notes": ["The spectrum is that of independent particles, without local fields or spin–orbit coupling. The free electrons' damping isn't calculated, but taken as 0.1 eV. The transitions between bands are smeared by 0.1 eV, and their lifetimes, which would smooth peaks and dips, are left out.", "A reflectance is a flat surface's at normal incidence, and the colour is that of its mirror reflection in daylight. They and ε are means over polarisations. The film is free-standing and has that mean ε, and the sunlight is AM1.5G. The sphere is far smaller than the wavelength, and a value for a range is a mean over photon energy. The dip is the lowest clear local minimum from 390 to 750 nm, and its place is only rough.", "The lowest plasmon is taken as the first energy at which ε₁ rises through zero with an ε₂ under 2, or under 5 if that zero is sharp. The strongest peak of energy loss can lie far higher. Over 8 eV ε₁ often grazes zero, so the plasmon can be many eV wide, and another zero could have counted. Its energy hasn't been tested against measurement."], "values": {"unscreened_plasma_energy_of_free_electrons_eV": 3.21, "least_unscreened_plasma_energy_over_polarisations_eV": 2.77, "polarisation_of_plasmon_and_onset": "across c", "lowest_plasmon_eV": 13.57, "interband_onset_eV": null, "reflectance_percent": {"450 nm": 57, "550 nm": 46, "633 nm": 52, "650 nm": 52}, "permittivity_at_633_nm": {"ε1": 6.1, "ε2": 23}, "dip_in_reflectance": {"wavelength_nm": 540, "reflectance_percent": 46}, "interband_ε2": {"0.5 eV": 31, "0.75 eV": 12, "1 eV": 19, "1.25 eV": 23, "1.5 eV": 25, "2 eV": 22, "3 eV": 17, "5 eV": 7.1}, "colour_CIELAB": {"L*": 75, "a*": 6, "b*": -7, "C*": 9}, "sunlight_absorbed_by_an_opaque_piece_percent": 47, "daylight_through_a_10_nm_film_percent": 22, "width_of_hyperbolic_range_eV": 0.0, "absorption_of_a_small_sphere_in_water_um2_per_um3": {"400 to 700 nm": 11, "700 to 1350 nm": 4.6}, "mean_interband_ε2_from_800_to_2500_nm": 20}, "structure": {"cell": {"a": 7.23, "c": 4.31}, "sites": [["Y", "3f", 0.4122, 0, 0], ["Pd", "1a", 0, 0, 0], ["In", "3g", 0.7524, 0, 0.5], ["Si", "2d", "1/3", "2/3", 0.5]], "relaxed_in": "r²SCAN", "starting_structure": "a calculated one from the Alexandria database"}, "ground_state": {"method": "r²SCAN", "program": "dft", "energy_above_hull_meV_per_atom": 55, "magnetic_order": "none"}, "notes_on_the_results": {"notes": ["The free electrons' plasma energy is 3.21 eV (3.4 across c and 2.8 along c). The plasmon is given for light polarised across c, where the crystal conducts best. That polarisation's ε₁ first rises through zero at 0.83 eV, but with an ε₂ of 16 that is too damped to count as a plasmon. The lowest zero that is sharp, or has little loss, is the plasmon at 13.57 eV.", "Up to 8 eV, the mean ε₂ of the transitions between bands has local peaks of 25 at 1.5 eV and 26 at 2.6 eV. For light polarised across c, the ε₂ of the transitions between bands is already over 1 at 0.3 eV, the lowest energy that is looked at, so no onset is given. A clear window, in which it stays under 1 just above the plasmon, is looked for only where the plasmon lies under 5 eV.", "At 633 nm, depending on the polarisation, it reflects 51% across c and 54% along c, a contrast of 3 points.", "Between 0.5 and 5 eV, a small sphere of it in water absorbs with its most prominent peak at 2.19 eV, where its cross-section for each volume is 11 μm² per μm³ and ε is 1.1 + 12i for the polarisation that absorbs most. By 5 eV that cross-section has risen further, to 72. The sphere's plasmon needs ε₁ near −3.5 and a small ε₂.", "From 2.67 eV to 3.71 eV, ε₁ is negative for one polarisation and positive for another, and that is the widest of several such stretches. But to count as hyperbolic it has to be larger in size than ε₂ in both, and no such range is 0.05 eV wide. Within that stretch it comes nearest at 3.24 eV, where ε is −5.2 + 14i across c and 4.0 + 10i along c."]}, "run_times": {"this_property": ["r²SCAN single point with independent-particle optics (9 atoms, 360 k-points, 127 bands, k·p interpolation between the k-points): 80 s on 4 vCPUs (AMD EPYC)."]}}